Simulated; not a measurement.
{"formula": "Cd3BeSe4", "space_group": "P-43m", "property": "band gap under pressure", "method": {"name": "r²SCAN+rVV10, from cells of slightly less and more volume with the shape and atoms relaxed, at 0 K", "program": "dft", "known_error": "In our tests of r²SCAN on nine mostly stiff crystals without moments, the gap's dE/d ln V was on average 1.0 eV from the measured one and its dE/dP 7 meV per GPa, though a soft crystal's error per GPa can be many times that."}, "notes": ["The remaining notes are on the crystal's structure and ground state.", "The gap in r²SCAN+rVV10 is typically 20 to 30% too narrow, by our tests."], "structure": {"cell": {"a": 5.855}, "sites": [["Cd", "3c", 0, 0.5, 0.5], ["Be", "1a", 0, 0, 0], ["Se", "4e", 0.2238, 0.2238, 0.2238]], "relaxed_in": "r²SCAN+rVV10", "starting_structure": "a calculated one from the Alexandria database"}, "values": {"gap_slope_with_pressure_meV_per_GPa": 54.0, "gap_slope_with_log_volume_eV": -3.22, "least_direct_gap_slope_with_log_volume_eV": -3.22, "hydrostatic_bulk_modulus_GPa": 59.6}, "ground_state": {"method": "r²SCAN+rVV10", "program": "dft", "energy_above_hull_meV_per_atom": 37, "band_gap_eV": 1.63, "magnetic_order": "none"}, "notes_on_the_results": {"notes": ["With 2% less and more volume (steps of 0.02 in ln V), and the shape and atoms relaxed, the pressure changes by +1.24 and −1.14 GPa, which is a bulk modulus of 59.6 GPa.", "The r²SCAN+rVV10 gap changes by +65 meV when squeezed and by −64 meV when stretched, so dE/d ln V is −3.22 eV and dE/dP is 54.0 meV per GPa.", "The gap stays direct, so the least direct gap has nearly the same slope."]}, "run_times": {"this_property": ["r²SCAN+rVV10 relaxation in a fixed cell, 3 runs (8 atoms, 256 k-points): from 21 s (1 step) to 29 s (2 steps) on 4 vCPUs (AMD EPYC), summing to 71 s.", "r²SCAN+rVV10 single point with band energies, 3 runs (8 atoms, 54 k-points, bands at 26 k-points): 12 to 16 s each on 4 vCPUs (AMD EPYC), summing to 43 s.", "Together these used 7.6 vCPU-minutes."]}}